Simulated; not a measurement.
{"formula": "AcFeN3", "space_group": "C2/m", "property": "altermagnetism and spin splitting", "method": {"name": "r²SCAN", "program": "dft", "known_error": "Its classing of a given order agreed with a second analysis for all 137 antiferromagnets in our tests, so it is as sure as the calculated order and structure."}, "notes": ["The values leave out spin–orbit coupling.", "The remaining notes are on the crystal's structure and ground state.", "r²SCAN can choose the wrong magnetic order, or give one to a crystal that really has none."], "caution": "The crystal's structure or ground state is in some doubt; see the notes after the results.", "structure": {"cell": {"a": 11.041, "b": 4.203, "c": 7.456, "beta": 99.78}, "sites": [["Fe", "4i", 0.0372, 0, 0.1523], ["Ac", "4i", 0.3234, 0, 0.2234], ["N", "4i", 0.1014, 0, 0.376], ["N", "4i", 0.128, 0, 0.9653], ["N", "4i", 0.1538, 0, 0.5306]], "relaxed_in": "r²SCAN", "starting_structure": "a calculated one from the Alexandria database"}, "values": {"is_altermagnet": false, "largest_spin_moment_within_a_sphere_μB": 1.75}, "ground_state": {"method": "r²SCAN", "program": "dft", "energy_above_hull_meV_per_atom": 163, "magnetic_order": "antiferromagnetic"}, "notes_on_the_results": {"notes": ["In the calculated order, spins are opposed in all of the Fe–Fe pairs at 2.28 Å. The real crystal's pattern can be another.", "It isn't an altermagnet, since a translation takes one spin's atoms to the other's, which makes the two spins' bands the same at every k-point. None of the orders that were searched is one.", "The remaining notes are on the crystal's structure and ground state.", "In its magnetic order, a distortion strains the crystal by up to 1.0% and shifts atoms by up to 0.03 Å, which is averaged out in the structure that is given.", "Without a U, the gap in r²SCAN of a compound with moments on an open d shell can be several times too narrow."]}}